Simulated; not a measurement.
{"formula": "La2NiPd3Sn4", "space_group": "P-4m2", "property": "optical response and colour of a metal", "method": {"name": "r²SCAN", "program": "dft", "known_error": "In our tests on 21 metals, its reflectance near 633 nm missed the measured one by 4 percentage points in the median, but by 19 to 28 in copper, TiN and AuAl₂, and in an earlier test by 38 in VN."}, "notes": ["The spectrum is that of independent particles, without local fields or spin–orbit coupling. The free electrons' damping isn't calculated, but taken as 0.1 eV. The transitions between bands are smeared by 0.1 eV, and their lifetimes, which would smooth peaks and dips, are left out.", "A reflectance is a flat surface's at normal incidence, and the colour is that of its mirror reflection in daylight. They and ε are means over polarisations. The film is free-standing and has that mean ε, and the sunlight is AM1.5G. The sphere is far smaller than the wavelength, and a value for a range is a mean over photon energy. The dip is the lowest clear local minimum from 390 to 750 nm, and its place is only rough.", "r²SCAN misplaces the f levels of La, so the transitions from or to them are unreliable.", "The lowest plasmon is taken as the first energy at which ε₁ rises through zero with an ε₂ under 2, or under 5 if that zero is sharp. The strongest peak of energy loss can lie far higher. Over 8 eV ε₁ often grazes zero, so the plasmon can be many eV wide, and another zero could have counted. Its energy hasn't been tested against measurement."], "structure": {"cell": {"a": 4.574, "c": 10.636}, "sites": [["La", "2g", 0, 0.5, 0.2398], ["Ni", "1a", 0, 0, 0], ["Pd", "1b", 0.5, 0.5, 0], ["Pd", "2g", 0, 0.5, 0.6333], ["Sn", "1c", 0.5, 0.5, 0.5], ["Sn", "1d", 0, 0, 0.5], ["Sn", "2g", 0, 0.5, 0.8809]], "relaxed_in": "r²SCAN", "starting_structure": "a calculated one from the Alexandria database"}, "values": {"unscreened_plasma_energy_of_free_electrons_eV": 4.53, "least_unscreened_plasma_energy_over_polarisations_eV": 3.67, "polarisation_of_plasmon_and_onset": "across c", "lowest_plasmon_eV": 12.47, "interband_onset_eV": null, "reflectance_percent": {"450 nm": 36, "550 nm": 50, "633 nm": 55, "650 nm": 55}, "permittivity_at_633_nm": {"ε1": -4.8, "ε2": 13}, "dip_in_reflectance": {"wavelength_nm": 460, "reflectance_percent": 36}, "interband_ε2": {"0.5 eV": 58, "0.75 eV": 32, "1 eV": 20, "1.25 eV": 18, "1.5 eV": 17, "2 eV": 13, "3 eV": 9.4, "5 eV": 8.4}, "plasmonic_quality_−ε1/ε2_at_633_nm": 0.36, "colour_CIELAB": {"L*": 76, "a*": 1, "b*": 14, "C*": 14}, "sunlight_absorbed_by_an_opaque_piece_percent": 43, "daylight_through_a_10_nm_film_percent": 39, "width_of_hyperbolic_range_eV": 0.0, "absorption_of_a_small_sphere_in_water_um2_per_um3": {"400 to 700 nm": 23, "700 to 1350 nm": 7.5}, "mean_interband_ε2_from_800_to_2500_nm": 26}, "ground_state": {"method": "r²SCAN", "program": "dft", "energy_above_hull_meV_per_atom": 24, "magnetic_order": "none"}, "notes_on_the_results": {"notes": ["The free electrons' plasma energy is 4.53 eV (4.9 across c and 3.7 along c). The plasmon is given for light polarised across c, where the crystal conducts best. That polarisation's ε₁ first rises through zero at 2.63 eV, but with an ε₂ of 7.3 that is too damped to count as a plasmon. The lowest zero that is sharp, or has little loss, is the plasmon at 12.47 eV.", "Up to 8 eV, the mean ε₂ of the transitions between bands has a local peak of 10 at 3.4 eV. For light polarised across c, the ε₂ of the transitions between bands is already over 1 at 0.3 eV, the lowest energy that is looked at, so no onset is given. A clear window, in which it stays under 1 just above the plasmon, is looked for only where the plasmon lies under 5 eV.", "At 633 nm, by axis, ε is −7.7 + 15i across c and 1.0 + 10i along c. Depending on the polarisation, it reflects 61% across c and 41% along c, a contrast of 21 points by the unrounded values.", "Between 0.5 and 5 eV, a small sphere of it in water absorbs with its most prominent peak at 2.52 eV, where its cross-section for each volume is 30 μm² per μm³ and ε is −1.9 + 7.4i for the polarisation that absorbs most. By 5 eV that cross-section has risen further, to 53. The sphere's plasmon needs ε₁ near −3.5 and a small ε₂.", "From 1.87 eV to 2.63 eV, ε₁ is negative for one polarisation and positive for another, and that is the widest of several such stretches. But to count as hyperbolic it has to be larger in size than ε₂ in both, and no such range is 0.05 eV wide. Within that stretch it comes nearest at 2.48 eV, where ε is −2.5 + 7.7i across c and 2.6 + 8.3i along c."]}, "run_times": {"this_property": ["r²SCAN single point with independent-particle optics (10 atoms, 256 k-points, 128-point k-mesh for the optics, 185 bands, k·p interpolation between the k-points): 4.3 min on 4 vCPUs (AMD EPYC)."]}}